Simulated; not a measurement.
{"material": "amorphous As₅₀Te₄₀Se₁₀", "nominal_atomic_percent": {"As": 50.0, "Se": 10.0, "Te": 40.0}, "how_its_cells_were_made": "A learned potential (a NEP) cooled 6 melts of about 100 atoms (starting temperature 1200 K) at 0.7 K/ps, under 0.3 GPa, and another, PET-MAD, annealed them. VASP, in r²SCAN+rVV10 without spin, then relaxed each glass's atoms and volume at 0 K. The melts were cooled under a load, which was chosen to bring six trial glasses near their measured densities. So fast a quench leaves more disorder than a real glass has, and the composition may really crystallise or unmix.", "cell": "Number 3 of 6. One cell's values scatter about the glass's.", "atoms_in_the_cell": {"As": 50, "Se": 10, "Te": 40}, "structure": {"method": "A learned potential's quench, last relaxed in r²SCAN+rVV10 by our DFT code.", "cubic_cell_side_angstrom": 14.527, "positions_angstrom": {"As": [[2.1, 10.6, 2.1], [14.39, 9.57, 1.71], [5.34, 1.65, 11.52], [2.86, 3.91, 4.49], [12.69, 10.63, 11.74], [13.92, 4.52, 11.74], [2.66, 13.32, 4.68], [9.69, 10.52, 7.96], [8.69, 7.63, 5.9], [8.16, 2.53, 5.73], [1.97, 5.05, 9.17], [11.24, 2.62, 8.16], [0.37, 8.13, 3.64], [6.93, 8.33, 11.75], [7.61, 0.75, 10.95], [1.9, 2.44, 12.56], [12.88, 4.43, 8.54], [0.93, 12.93, 13.21], [3.71, 10.74, 13.87], [14.39, 2.93, 9.82], [14.38, 3.78, 0.71], [12.04, 12.48, 6.12], [11.98, 9.89, 14.02], [9.57, 9.88, 13.44], [6.53, 3.21, 3.95], [4.43, 13.96, 12.16], [1.14, 6.36, 2.06], [3.41, 5.87, 3.01], [2.46, 9.47, 4.27], [2.39, 6.9, 10.79], [1.59, 7.66, 14.5], [3.69, 10.84, 10.28], [8.8, 6.12, 3.94], [12.41, 1.33, 9.96], [1.98, 1.89, 3.3], [2.37, 1.68, 0.32], [3.52, 8.9, 0.97], [8.09, 12.52, 7.79], [11.66, 12.05, 0.74], [12.43, 1.44, 6.35], [10.38, 10.71, 5.61], [0.54, 9.95, 11.89], [8.02, 12.93, 5.33], [6.56, 5.62, 0.52], [4.34, 4.31, 9.45], [9.03, 3.88, 13.02], [13.97, 2.41, 13.14], [10.5, 14.42, 5.92], [6.3, 0.13, 5.96], [11.99, 4.36, 1.03]], "Se": [[11.75, 4.96, 10.67], [14.19, 2.41, 2.75], [9.34, 14.5, 8.21], [3.87, 9.2, 12.03], [1.42, 0.78, 5.4], [8.84, 2.82, 10.85], [4.38, 4.56, 1.27], [5.44, 1.04, 3.88], [1.3, 11.24, 9.97], [7.33, 3.75, 7.65]], "Te": [[13.22, 11.61, 2.84], [6.19, 11.48, 14.41], [4.29, 14.37, 0.22], [10.76, 7.42, 2.83], [13.11, 13.2, 12.09], [11.83, 11.93, 8.64], [4.19, 1.71, 9.14], [6.35, 5.72, 12.4], [8.83, 14.07, 2.3], [8.34, 14.52, 13.37], [10.95, 2.33, 14.18], [2.61, 5.63, 13.13], [4.1, 9.15, 8.33], [9.51, 7.17, 0.32], [14.43, 7.7, 10.75], [13.81, 0.04, 8.11], [8.63, 2.87, 2.23], [1.96, 0.06, 11.35], [9.39, 12.17, 11.77], [11.71, 7.81, 8.25], [9.56, 8.31, 11.33], [12.27, 6.29, 13.87], [5.09, 4.89, 6.97], [10.18, 4.01, 4.81], [9.39, 11.33, 1.85], [0.63, 4.79, 5.49], [6.8, 8.06, 1.34], [12.16, 8.73, 5.73], [4.34, 13.01, 6.65], [9.43, 6.13, 7.94], [2.11, 6.63, 7.03], [7.01, 10.52, 4.49], [6.8, 11.52, 11.35], [7.09, 2.54, 14.29], [11.34, 0.15, 3.09], [1.18, 11.32, 5.66], [0.37, 14.51, 0.67], [5.17, 11.64, 2.82], [6.58, 8.01, 9.1], [6.08, 7.68, 5.66]]}}, "density": {"method": "The volume that VASP's r²SCAN+rVV10 gave after the learned potential's quench.", "known_error": "It was about 4% under the measured density in 32 chalcogenide glasses and films.", "g_per_cm3": 5.22}, "thermal_conductivity": {"method": "Calculated by the harmonic theory of Allen and Feldman, in r²SCAN+rVV10 without spin, by our plane-wave PAW DFT code. That relaxed the cell's atoms again at its volume, to 0.003 eV/Å, and found its force constants by perturbation theory, at 300 eV and Γ. They were interpolated to 4×4×4 wavevectors. The long-ranged forces of the Born charges are left out in this cell, where the filled and empty levels at that k-point, which may be a defect's, lie within 0.5 eV, and the levels there are smeared by 0.05 eV. A mode's diffusivity sums its couplings to the others by the heat flux, and we gave that sum's delta function a Gaussian's standard deviation of 0.33 meV, which is four spacings of the lower half of the modes. The modes have Bose–Einstein statistics, and the structure is frozen at every temperature. Anharmonicity, the long free paths of sound waves, any electrons' heat and a film's interfaces are left out.", "known_error": "It usually reads low, and it failed its check on changes. For about 35 chalcogenide glasses and films at room temperature, it gave a median of about 0.75 of the measured value, and 0.6 to 1.15 for eight in ten. Most bulk selenides read about 0.7, as did Ge₂Sb₂Te₅, the best-measured film, while one laboratory's films and two Te-rich glasses mostly read high. It followed the changes among bulk Ge–Ga–Se glasses, but among like tellurides it did worse than assuming none. Other temperatures are unchecked, and many such glasses soften or crystallise below 600 K.", "at_300_k_w_per_m_k": 0.139, "along_x_y_and_z_at_300_k_w_per_m_k": [0.135, 0.155, 0.128], "by_temperature_w_per_m_k": {"100 K": 0.13, "150 K": 0.136, "200 K": 0.138, "250 K": 0.139, "300 K": 0.139, "400 K": 0.14, "500 K": 0.14, "600 K": 0.14}}, "run_times": ["r²SCAN+rVV10 relaxation, perturbation theory and Allen–Feldman sums in our DFT code (100 atoms): 1,103 s on 16 vCPUs (AMD EPYC)."]}